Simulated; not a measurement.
{"formula": "Sc2PdGe", "space_group": "P2_1/m", "property": "Bader charges", "method": {"name": "r²SCAN, with Bader's analysis of the density", "program": "our DFT code", "known_error": "In our tests on over 100 crystals, our DFT code's and VASP's mean charges of an element differed by 0.01 e in the median, and by about 0.3 e at most, in perchlorates, where our DFT code's match a calculation with all the electrons."}, "notes": ["A Bader charge is not an oxidation state: in a salt it's usually smaller, and in an alloy it also counts how the atoms share the space.", "Our own script averages the atoms' charges, and gives any maximum of the density on a bond between two like atoms of a non-metal or metalloid to those atoms.", "Electrons between the atoms, as in an electride, count as an atom's unless the density has a maximum there."], "structure": {"cell": {"a": 5.477, "b": 4.171, "c": 7.139, "beta": 110.16}, "sites": [["Sc", "2e", 0.2109, 0.25, 0.4381], ["Sc", "2e", 0.2222, 0.25, 0.916], ["Pd", "2e", 0.6489, 0.25, 0.2913], ["Ge", "2e", 0.6814, 0.25, 0.794]], "relaxed_in": "r²SCAN", "starting_structure": "a calculated one from the Alexandria database"}, "values": {"mean_charges_e": {"Sc": 1.59, "Pd": -1.66, "Ge": -1.52}, "mean_basin_volumes_Å3": {"Sc": 11.6, "Pd": 26.5, "Ge": 26.8}}, "ground_state": {"method": "r²SCAN", "program": "our DFT code", "energy_above_hull_meV_per_atom": 14, "magnetic_order": "none"}, "run_times": {"this_property": ["Our DFT code, r²SCAN single point with Bader charges (8 atoms, 560 k-points): 12 s on 16 vCPUs (AMD EPYC)."]}}